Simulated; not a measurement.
{"formula": "Sc4GePSe2", "space_group": "P2/m", "property": "plasma frequency and Fermi velocity", "method": {"name": "r²SCAN", "program": "The DFT code and BoltzTraP2 26.3.1", "known_error": "In our tests on 28 metals, its plasma frequencies missed the measured ones by 13% in the median and were mostly too high, most of all in the magnets Fe and FeSn, at 1.7 and 2.6 times the measured."}, "notes": ["BoltzTraP2 interpolated the bands from 924 irreducible k-points. The sums over the Fermi surface are at 300 K, without spin–orbit coupling. The plasma frequency is Drude's, unscreened. All electrons are taken to have one mean free path λ, which isn't calculated. Correlations that make electrons heavier are left out."], "structure": {"cell": {"a": 6.651, "b": 3.838, "c": 6.711, "beta": 109.22}, "sites": [["Sc", "2m", 0.2584, 0, 0.7701], ["Sc", "2n", 0.2464, 0.5, 0.234], ["Ge", "1a", 0, 0, 0], ["P", "1e", 0.5, 0.5, 0], ["Se", "1f", 0, 0.5, 0.5], ["Se", "1g", 0.5, 0, 0.5]], "relaxed_in": "r²SCAN", "starting_structure": "a calculated one from the Alexandria database"}, "values": {"plasma_frequency_eV": 3.7, "rms_fermi_velocity_1e5_m_per_s": 6.43, "resistivity_times_mean_free_path_1e-16_ohm_m2": 23.3, "lowest_plasma_frequency_eV": 3.47, "highest_plasma_frequency_eV": 3.85, "resistivity_times_mean_free_path_along_best_axis_1e-16_ohm_m2": 21.8, "resistivity_times_mean_free_path_along_worst_axis_1e-16_ohm_m2": 25.5}, "ground_state": {"method": "r²SCAN", "program": "dft", "energy_above_hull_meV_per_atom": 0, "magnetic_order": "none"}, "notes_on_the_results": {"notes": ["The plasma frequency is 3.85 eV along b, 3.78 at 4° from a and 3.47 at 4° from the normal to the ab plane, with a root mean square of 3.70. On their own k-mesh, these sums have 0.26 states per eV and atom at the Fermi level.", "The resistivity times λ is 21.8 × 10⁻¹⁶ Ω m² along b, 22.8 at 7° from a and 25.5 at 7° from the normal to the ab plane, with a harmonic mean of 23.3."]}, "run_times": {"this_property": ["r²SCAN single point with band energies, 5 runs (8 atoms, 250 k-points): from 11 s (bands at 126 k-points) to 18 s (bands at 924 k-points) on 16 vCPUs (AMD EPYC), summing to 66 s.", "BoltzTraP2, band interpolation and Boltzmann transport, 3 runs (8 atoms, 5 bands): from 3 s (126 irreducible k-points) to 5 s (924 irreducible k-points) on 4 vCPUs, summing to 11 s.", "Together these used 18 vCPU-minutes."]}}